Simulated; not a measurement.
{"series": "Responses to fields and strains: GaN with 2 B on cation sites, in a cell of 48 formula units, as a film", "what_changes": "the strain", "about": "These values are gathered from the members' own records, and the series may have further members that aren't given here. A pair of members is compared in the methods that have both. The methods disagree on it if two put it in opposite orders, each by more than any stated margin, and it's otherwise too close to tell if one is within that margin. Signs are counted likewise. A percentage is null where the mean size is within the margin. Agreement between methods doesn't show that they're right.", "quantities": [{"quantity": "the wurtzite phase's static permittivity along c", "methods_and_checks": ["DFT, for one domain at 0 K, from structures that the learned potential PET-MAD proposed. Each functional has its own relaxations. Against measurements, the static permittivity of stress-free cells in r²SCAN+rVV10 had errors of +0 to +1% (2 values) in GaN."], "members": [{"member": "-3%", "r²SCAN+rVV10": 10.36, "r²SCAN": 10.47, "PBEsol": 10.92, "LDA": 10.45}, {"member": "-2%", "r²SCAN+rVV10": 10.45, "r²SCAN": 10.55, "PBEsol": 11.02, "LDA": 10.54}, {"member": "-1%", "r²SCAN+rVV10": 10.54, "r²SCAN": 10.64, "PBEsol": 11.13, "LDA": 10.65}, {"member": "0%", "r²SCAN+rVV10": 10.64, "r²SCAN": 10.73, "PBEsol": 11.25, "LDA": 10.76}, {"member": "1%", "r²SCAN+rVV10": 10.74, "r²SCAN": 10.83, "PBEsol": 11.37, "LDA": 10.88}, {"member": "2%", "r²SCAN+rVV10": 10.85, "r²SCAN": 10.92, "PBEsol": 11.51, "LDA": 11.0}, {"member": "3%", "r²SCAN+rVV10": 10.96, "r²SCAN": 11.02, "PBEsol": 11.65, "LDA": 11.13}], "agreement": {"margin": 0.05, "all methods": {"on_each_member's_sign": {"agree": 7, "disagree": 0}, "on_each_pair's_order": {"agree": 21, "disagree": 0}}, "r²SCAN against r²SCAN+rVV10": {"on_each_member's_sign": {"agree": 7, "disagree": 0}, "on_each_pair's_order": {"agree": 21, "disagree": 0}, "mean_difference": 0.0886, "mean_absolute_difference_as_percent_of_the_mean_size": 0.8, "mean_absolute_difference_in_changes_between_members_as_percent_of_their_mean_size": 7.9}, "PBEsol against r²SCAN+rVV10": {"on_each_member's_sign": {"agree": 7, "disagree": 0}, "on_each_pair's_order": {"agree": 21, "disagree": 0}, "mean_difference": 0.616, "mean_absolute_difference_as_percent_of_the_mean_size": 5.8, "mean_absolute_difference_in_changes_between_members_as_percent_of_their_mean_size": 21.8}, "LDA against r²SCAN+rVV10": {"on_each_member's_sign": {"agree": 7, "disagree": 0}, "on_each_pair's_order": {"agree": 21, "disagree": 0}, "mean_difference": 0.124, "mean_absolute_difference_as_percent_of_the_mean_size": 1.2, "mean_absolute_difference_in_changes_between_members_as_percent_of_their_mean_size": 13.9}}}, {"quantity": "the wurtzite phase's e33, in C/m²", "methods_and_checks": ["DFT, for one domain at 0 K, from structures that the learned potential PET-MAD proposed. Each functional has its own relaxations. This quantity wasn't checked against measurements in GaN."], "members": [{"member": "-3%", "r²SCAN+rVV10": 0.39, "r²SCAN": 0.33, "PBEsol": 0.39, "LDA": 0.46}, {"member": "-2%", "r²SCAN+rVV10": 0.5, "r²SCAN": 0.44, "PBEsol": 0.49, "LDA": 0.56}, {"member": "-1%", "r²SCAN+rVV10": 0.62, "r²SCAN": 0.55, "PBEsol": 0.6, "LDA": 0.66}, {"member": "0%", "r²SCAN+rVV10": 0.74, "r²SCAN": 0.67, "PBEsol": 0.71, "LDA": 0.78}, {"member": "1%", "r²SCAN+rVV10": 0.86, "r²SCAN": 0.8, "PBEsol": 0.83, "LDA": 0.89}, {"member": "2%", "r²SCAN+rVV10": 0.99, "r²SCAN": 0.93, "PBEsol": 0.96, "LDA": 1.02}, {"member": "3%", "r²SCAN+rVV10": 1.13, "r²SCAN": 1.06, "PBEsol": 1.09, "LDA": 1.15}], "agreement": {"margin": 0.015, "all methods": {"on_each_member's_sign": {"agree": 7, "disagree": 0}, "on_each_pair's_order": {"agree": 21, "disagree": 0}}, "r²SCAN against r²SCAN+rVV10": {"on_each_member's_sign": {"agree": 7, "disagree": 0}, "on_each_pair's_order": {"agree": 21, "disagree": 0}, "mean_difference": -0.0643, "mean_absolute_difference_as_percent_of_the_mean_size": 8.6, "mean_absolute_difference_in_changes_between_members_as_percent_of_their_mean_size": 1.7}, "PBEsol against r²SCAN+rVV10": {"on_each_member's_sign": {"agree": 7, "disagree": 0}, "on_each_pair's_order": {"agree": 21, "disagree": 0}, "mean_difference": -0.0229, "mean_absolute_difference_as_percent_of_the_mean_size": 3.1, "mean_absolute_difference_in_changes_between_members_as_percent_of_their_mean_size": 4.9}, "LDA against r²SCAN+rVV10": {"on_each_member's_sign": {"agree": 7, "disagree": 0}, "on_each_pair's_order": {"agree": 21, "disagree": 0}, "mean_difference": 0.0414, "mean_absolute_difference_as_percent_of_the_mean_size": 5.5, "mean_absolute_difference_in_changes_between_members_as_percent_of_their_mean_size": 6.4}}}, {"quantity": "the wurtzite phase's d33 with its plane clamped, in pm/V", "methods_and_checks": ["DFT, for one domain at 0 K, from structures that the learned potential PET-MAD proposed. Each functional has its own relaxations. This quantity wasn't checked against measurements in GaN."], "members": [{"member": "-3%", "r²SCAN+rVV10": 0.82, "r²SCAN": 0.69, "PBEsol": 0.85, "LDA": 0.95}, {"member": "-2%", "r²SCAN+rVV10": 1.1, "r²SCAN": 0.97, "PBEsol": 1.13, "LDA": 1.21}, {"member": "-1%", "r²SCAN+rVV10": 1.42, "r²SCAN": 1.29, "PBEsol": 1.45, "LDA": 1.5}, {"member": "0%", "r²SCAN+rVV10": 1.78, "r²SCAN": 1.65, "PBEsol": 1.81, "LDA": 1.85}, {"member": "1%", "r²SCAN+rVV10": 2.19, "r²SCAN": 2.05, "PBEsol": 2.23, "LDA": 2.24}, {"member": "2%", "r²SCAN+rVV10": 2.65, "r²SCAN": 2.51, "PBEsol": 2.71, "LDA": 2.69}, {"member": "3%", "r²SCAN+rVV10": 3.18, "r²SCAN": 3.03, "PBEsol": 3.26, "LDA": 3.2}], "agreement": {"margin": 0.05, "all methods": {"on_each_member's_sign": {"agree": 7, "disagree": 0}, "on_each_pair's_order": {"agree": 21, "disagree": 0}}, "r²SCAN against r²SCAN+rVV10": {"on_each_member's_sign": {"agree": 7, "disagree": 0}, "on_each_pair's_order": {"agree": 21, "disagree": 0}, "mean_difference": -0.136, "mean_absolute_difference_as_percent_of_the_mean_size": 7.2, "mean_absolute_difference_in_changes_between_members_as_percent_of_their_mean_size": 0.8}, "PBEsol against r²SCAN+rVV10": {"on_each_member's_sign": {"agree": 7, "disagree": 0}, "on_each_pair's_order": {"agree": 21, "disagree": 0}, "mean_difference": 0.0429, "mean_absolute_difference_as_percent_of_the_mean_size": 2.3, "mean_absolute_difference_in_changes_between_members_as_percent_of_their_mean_size": 2.0}, "LDA against r²SCAN+rVV10": {"on_each_member's_sign": {"agree": 7, "disagree": 0}, "on_each_pair's_order": {"agree": 21, "disagree": 0}, "mean_difference": 0.0714, "mean_absolute_difference_as_percent_of_the_mean_size": 3.8, "mean_absolute_difference_in_changes_between_members_as_percent_of_their_mean_size": 4.6}}}, {"quantity": "the wurtzite phase's thickness coupling kt², in %", "methods_and_checks": ["DFT, for one domain at 0 K, from structures that the learned potential PET-MAD proposed. Each functional has its own relaxations. This quantity wasn't checked against measurements in GaN."], "members": [{"member": "-3%", "r²SCAN+rVV10": 0.3, "r²SCAN": 0.2, "PBEsol": 0.3, "LDA": 0.5}, {"member": "-2%", "r²SCAN+rVV10": 0.6, "r²SCAN": 0.4, "PBEsol": 0.6, "LDA": 0.7}, {"member": "-1%", "r²SCAN+rVV10": 0.9, "r²SCAN": 0.7, "PBEsol": 0.9, "LDA": 1.0}, {"member": "0%", "r²SCAN+rVV10": 1.4, "r²SCAN": 1.2, "PBEsol": 1.3, "LDA": 1.5}, {"member": "1%", "r²SCAN+rVV10": 1.9, "r²SCAN": 1.7, "PBEsol": 1.8, "LDA": 2.0}, {"member": "2%", "r²SCAN+rVV10": 2.7, "r²SCAN": 2.4, "PBEsol": 2.5, "LDA": 2.7}, {"member": "3%", "r²SCAN+rVV10": 3.6, "r²SCAN": 3.2, "PBEsol": 3.3, "LDA": 3.6}], "agreement": {"margin": 0.15, "all methods": {"on_each_member's_sign": {"agree": 7, "disagree": 0}, "on_each_pair's_order": {"agree": 21, "disagree": 0}}, "r²SCAN against r²SCAN+rVV10": {"on_each_member's_sign": {"agree": 7, "disagree": 0}, "on_each_pair's_order": {"agree": 21, "disagree": 0}, "mean_difference": -0.229, "mean_absolute_difference_as_percent_of_the_mean_size": 14.0, "mean_absolute_difference_in_changes_between_members_as_percent_of_their_mean_size": 7.3}, "PBEsol against r²SCAN+rVV10": {"on_each_member's_sign": {"agree": 7, "disagree": 0}, "on_each_pair's_order": {"agree": 21, "disagree": 0}, "mean_difference": -0.1, "mean_absolute_difference_as_percent_of_the_mean_size": 6.1, "mean_absolute_difference_in_changes_between_members_as_percent_of_their_mean_size": 9.3}, "LDA against r²SCAN+rVV10": {"on_each_member's_sign": {"agree": 7, "disagree": 0}, "on_each_pair's_order": {"agree": 21, "disagree": 0}, "mean_difference": 0.0857, "mean_absolute_difference_as_percent_of_the_mean_size": 5.3, "mean_absolute_difference_in_changes_between_members_as_percent_of_their_mean_size": 5.3}}}, {"quantity": "the wurtzite phase's C33, in GPa", "methods_and_checks": ["DFT, for one domain at 0 K, from structures that the learned potential PET-MAD proposed. Each functional has its own relaxations. Against measurements, the stiffness of stress-free cells in r²SCAN+rVV10 had errors of −2 to +5% (5 values) in GaN."], "members": [{"member": "-3%", "r²SCAN+rVV10": 481.0, "r²SCAN": 473.0, "PBEsol": 456.0, "LDA": 489.0}, {"member": "-2%", "r²SCAN+rVV10": 457.0, "r²SCAN": 451.0, "PBEsol": 434.0, "LDA": 465.0}, {"member": "-1%", "r²SCAN+rVV10": 435.0, "r²SCAN": 429.0, "PBEsol": 413.0, "LDA": 442.0}, {"member": "0%", "r²SCAN+rVV10": 414.0, "r²SCAN": 409.0, "PBEsol": 392.0, "LDA": 420.0}, {"member": "1%", "r²SCAN+rVV10": 393.0, "r²SCAN": 389.0, "PBEsol": 373.0, "LDA": 399.0}, {"member": "2%", "r²SCAN+rVV10": 374.0, "r²SCAN": 370.0, "PBEsol": 354.0, "LDA": 379.0}, {"member": "3%", "r²SCAN+rVV10": 354.0, "r²SCAN": 351.0, "PBEsol": 335.0, "LDA": 358.0}], "agreement": {"margin": 1.5, "all methods": {"on_each_member's_sign": {"agree": 7, "disagree": 0}, "on_each_pair's_order": {"agree": 21, "disagree": 0}}, "r²SCAN against r²SCAN+rVV10": {"on_each_member's_sign": {"agree": 7, "disagree": 0}, "on_each_pair's_order": {"agree": 21, "disagree": 0}, "mean_difference": -5.14, "mean_absolute_difference_as_percent_of_the_mean_size": 1.2, "mean_absolute_difference_in_changes_between_members_as_percent_of_their_mean_size": 3.6}, "PBEsol against r²SCAN+rVV10": {"on_each_member's_sign": {"agree": 7, "disagree": 0}, "on_each_pair's_order": {"agree": 21, "disagree": 0}, "mean_difference": -21.6, "mean_absolute_difference_as_percent_of_the_mean_size": 5.2, "mean_absolute_difference_in_changes_between_members_as_percent_of_their_mean_size": 4.4}, "LDA against r²SCAN+rVV10": {"on_each_member's_sign": {"agree": 7, "disagree": 0}, "on_each_pair's_order": {"agree": 21, "disagree": 0}, "mean_difference": 6.29, "mean_absolute_difference_as_percent_of_the_mean_size": 1.5, "mean_absolute_difference_in_changes_between_members_as_percent_of_their_mean_size": 3.2}}}]}